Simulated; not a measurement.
{"reaction": "[MoOF4]2 → 2 MoOF4", "what": "Splitting the dimer of tetrafluorooxomolybdenum, in the gas", "about": "Each species is calculated as one uncharged molecule in vacuum, in its lowest form found, whatever its form in a real solid, liquid or vapour. Molecules are chosen to fill series, and some have never been made.", "method": {"program": "The DFT code, in Gaussian basis sets, with all electrons and scalar relativity (X2C).", "structures": "Shapes, conformers and spins were searched with the learned potential OrbMol-v2. The lowest few of each spin were then relaxed in PBE0-D3(BJ), which also gave the harmonic vibrations. That used x2c-TZVPPall on C and H, and the energies' basis on other atoms.", "energies": "Single points on those structures, each with a search for lower electronic states, in x2c-TZVPPall (quadruple zeta from K on) with added diffuse functions, and with no counterpoise correction. Open shells are unrestricted, and so is a singlet where that lowers it. Each species has the spin that is lowest in ωB97M-V, which is the main method. ωB97M(2) is a double hybrid.", "CCSD(T)": "On restricted Hartree–Fock orbitals, in x2c-TZVPPall, plus MP2's change on going to x2c-QZVPPall with added diffuse functions. Hf to Hg instead have cc-pwCVTZ-PP and cc-pwCVQZ-PP, with core potentials. The valence is correlated, with any shells just under it, and the rest is frozen. It isn't extrapolated to a complete basis.", "thermal_terms": "An ideal gas at 1 bar, of rigid rotors with PBE0-D3(BJ)'s unscaled harmonic vibrations. The entropy of modes under about 100 cm⁻¹ is damped by Grimme's formula. Only one conformer counts, so entropies and free energies of floppy molecules are rough. All the methods share these terms, and the spin–orbit shift.", "charges_and_bond_orders": "Intrinsic charges and spin populations come from the DFT code's own form of intrinsic atomic orbitals, and bond orders are Wiberg–Mayer indices in similar orbitals.", "spin_orbit_coupling": "Its shift is that of self-consistent two-component PBE0, in a triple-zeta basis with spin–orbit core potentials on heavy atoms. A light degenerate radical has its first-order lowering instead, and a free F, Cl or Br atom has its hydride's shift plus that lowering (an atom's from the DFT code's built-in PBE atom)."}, "check_against_measurements": "This reaction counts as unchecked, as the check had too few cases like it. On 20 measured enthalpies of splitting dimers (halides of Li, Na, K, Al, Ga, In, Sn and Fe, and Al2Me6), ωB97M-V is off by a mean of 5 kJ/mol (3.1%), and passes the marks that were set beforehand.", "check_of_the_search": "Of 139 random reactions that were searched again, with 2.5 times the effort and other random starts, 0 of 263 species and 2 of 32 saddles came out over 4 kJ/mol lower. The largest fall in a barrier was 41 kJ/mol (13%). The reaction enthalpies moved by a mean of 0.1 kJ/mol (0.04%). That leaves out 1 whose repeat hadn't ended.", "products_less_reactants": {"enthalpy_at_298_K_kJ_per_mol": {"ωB97M-V": 57.0, "PBE0-D3(BJ)": 42.2, "r²SCAN-D4": 53.6, "ωB97M(2)": 65.8, "CCSD(T)": 69.2}, "agreement": "The 5 values agree on its sign. They span 27 kJ/mol, or 47% of ωB97M-V's.", "its_parts_kJ_per_mol": {"ωB97M-V electronic energy": 61.8, "spin–orbit shift": -0.1, "PBE0-D3(BJ) zero-point energy": -3.6, "heating to 298 K": -1.2}, "PBE0-D3(BJ)_entropy_at_298_K_J_per_mol_K": 169, "ωB97M-V_Gibbs_energy_at_1_bar_kJ_per_mol": {"298 K": 7, "500 K": -29, "700 K": -64}, "D3(BJ)_dispersion's_part_of_PBE0's_value_kJ_per_mol": 15.2}, "ceilings_on_the_rate": {"method": "A rough ceiling, as no path was searched: the equilibrium constant, times the rate at which the two products would rejoin if every collision of hard spheres 5 Å across did so, and at most kT/h. A barrier to rejoining, a change of spin or the need to line up makes the real rate lower, perhaps by powers of ten. It's the forward rate alone, in the high-pressure limit, so a small molecule at a reactor's pressure can be far slower, and a surface far faster. The rates aren't checked against measurements, and an error of 10 kJ/mol changes one 8-fold at 300 °C. The methods share their entropies, whose error can be tenfold too, and isn't in the spread.", "200 °C": {"log10_of_the_rate_per_s": {"ωB97M-V": 12.0, "PBE0-D3(BJ)": 13.0, "r²SCAN-D4": 12.4, "ωB97M(2)": 11.0, "CCSD(T)": 10.7}, "spread_across_methods_in_powers_of_ten": 2.3, "at the cap that kT/h sets": ["PBE0-D3(BJ)"], "in_ωB97M-V": {"set_by": "the products' parting", "ΔH_kJ_per_mol": 54, "log10_of_the_prefactor_of_exp(−ΔH/RT)_per_s": 18.0}}, "300 °C": {"log10_of_the_rate_per_s": {"ωB97M-V": 13.1, "PBE0-D3(BJ)": 13.1, "r²SCAN-D4": 13.1, "ωB97M(2)": 12.3, "CCSD(T)": 12.0}, "spread_across_methods_in_powers_of_ten": 1.1, "at the cap that kT/h sets": ["ωB97M-V", "PBE0-D3(BJ)", "r²SCAN-D4"]}, "400 °C": {"log10_of_the_rate_per_s": {"ωB97M-V": 13.1, "PBE0-D3(BJ)": 13.1, "r²SCAN-D4": 13.1, "ωB97M(2)": 13.1, "CCSD(T)": 12.9}, "spread_across_methods_in_powers_of_ten": 0.2, "at the cap that kT/h sets": ["ωB97M-V", "PBE0-D3(BJ)", "r²SCAN-D4", "ωB97M(2)"]}}, "species": [{"species": "[MoOF4]2", "name": "tetrafluorooxomolybdenum dimer", "formula": "F8Mo2O2", "spin": "singlet", "starts_relaxed": {"by the learned potential": 48, "by DFT, until clearly higher": 3}, "in_PBE0-D3(BJ)": {"bonds_to_the_centre": [{"ligand": "O", "count": 2, "distances_Å": {"Mo–O": 1.633}, "bond_order": 2.05, "relaxed_force_constant_N_per_m": 992, "ligand's_intrinsic_charge_e": -0.36}, {"ligand": "F", "count": 6, "distances_Å": {"Mo–F": 1.827}, "bond_order": 0.78, "relaxed_force_constant_N_per_m": 460, "ligand's_intrinsic_charge_e": -0.42}, {"ligand": "F", "count": 2, "binds": "bridging", "distances_Å": {"Mo–F": [1.921, 2.411]}, "sum_of_those_bonds'_orders": 0.66, "ligand's_intrinsic_charge_e": -0.52}], "angles_degrees": {"F–Mo–F": [69, 78, 85, 90, 155, 156], "F–Mo–O": [101, 102, 104, 171]}, "distance_between_the_centres_Å": 3.574, "bond_order_between_the_centres": 0.0, "centre's_charge_e": {"intrinsic": 2.15, "Bader": 3.07}, "dipole_moment_D": 0.0, "highest_filled_level_eV": -11.93, "orbital_gap_eV": 6.83, "zero_point_energy_kJ_per_mol": 71.9, "entropy_at_298_K_J_per_mol_K": 500, "strongest_harmonic_infrared_bands_[cm⁻¹,km/mol]": [[558, 160], [688, 276], [741, 242], [753, 494], [1117, 341]], "atoms_Å": "Mo 0.000 0.000 0.000; O -0.986 -1.177 0.556; F -0.459 1.407 1.071; F 1.528 -0.219 0.962; F 0.794 -0.825 -1.424; F -1.117 0.845 -1.315; Mo 0.045 2.676 -2.369; O 1.031 3.853 -2.926; F 0.505 1.269 -3.441; F -1.482 2.896 -3.331; F -0.748 3.500 -0.945; F 1.162 1.832 -1.053"}}, {"species": "MoOF4", "name": "tetrafluorooxomolybdenum", "formula": "F4MoO", "spin": "singlet", "starts_relaxed": {"by the learned potential": 16, "by DFT, until clearly higher": 3}, "in_PBE0-D3(BJ)": {"bonds_to_the_centre": [{"ligand": "O", "count": 1, "distances_Å": {"Mo–O": 1.636}, "bond_order": 2.0, "relaxed_force_constant_N_per_m": 984, "ligand's_intrinsic_charge_e": -0.4}, {"ligand": "F", "count": 4, "distances_Å": {"Mo–F": 1.833}, "bond_order": 0.76, "relaxed_force_constant_N_per_m": 451, "ligand's_intrinsic_charge_e": -0.44}], "angles_degrees": {"F–Mo–F": [86, 149], "F–Mo–O": [105, 106]}, "centre's_charge_e": {"intrinsic": 2.17, "Bader": 3.05}, "dipole_moment_D": 0.14, "highest_filled_level_eV": -11.95, "orbital_gap_eV": 6.98, "zero_point_energy_kJ_per_mol": 34.2, "entropy_at_298_K_J_per_mol_K": 335, "strongest_harmonic_infrared_bands_[cm⁻¹,km/mol]": [[241, 36], [265, 11], [305, 16], [730, 618], [1117, 136]], "atoms_Å": "Mo 0.000 0.000 0.000; O 0.064 -0.917 -1.353; F -1.021 -0.949 1.190; F 1.433 -0.521 1.017; F 0.984 1.500 -0.378; F -1.471 1.074 -0.206"}}], "notes_on_the_results": {"remarks": ["The dimer is bridged by 2 F."]}, "run_times": ["search over shapes, conformers and spins, with the learned potential OrbMol-v2, 2 runs (6 to 12 atoms): 14 to 92 s each on 4 vCPUs (AMD EPYC).", "PBE0-D3(BJ) relaxations and vibrations, in the DFT code (12 atoms): 1,152 s on 8 vCPUs (AMD EPYC).", "single points in four functionals, with PBE0's charges and bond orders, in the DFT code (12 atoms): 132 s on 8 vCPUs (AMD EPYC).", "PBE0-D3(BJ) relaxations and vibrations, in the DFT code (6 atoms): 213 s on 4 vCPUs (AMD EPYC).", "single points in four functionals, with PBE0's charges and bond orders, in the DFT code (6 atoms): 35 s on 4 vCPUs (AMD EPYC).", "PBE0 single points without and with spin–orbit coupling, in the DFT code (12 atoms): 17 s on 8 vCPUs (AMD EPYC).", "CCSD(T) in a triple-zeta basis, and MP2 in a quadruple-zeta one, in the DFT code (12 atoms): 32 s on one H100.", "PBE0 single points without and with spin–orbit coupling, in the DFT code (6 atoms): 6 s on 4 vCPUs (AMD EPYC).", "CCSD(T) in a triple-zeta basis, and MP2 in a quadruple-zeta one, in the DFT code (6 atoms): 38 s on 8 vCPUs (AMD EPYC)."]}